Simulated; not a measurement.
{"formula": "BaZn2F7", "space_group": "Cmmm", "property": "magnetocrystalline anisotropy and orbital moments", "method": {"name": "r²SCAN with spin–orbit coupling, by second variation with a local stand-in for r²SCAN's exchange–correlation kernel in the spins' response", "program": "dft", "known_error": "On 20 ferromagnetic metals in our tests, given their measured structures and orders, it had the measured easy direction for 15 and the anisotropy constant within a factor of two for 10, but another order can reverse its sign."}, "notes": ["These values belong to the calculated collinear order, which may well not be the real one, and another order would have others.", "The finest k-mesh has 2,880 points, with 82 empty bands and a smearing of 0.1 eV.", "An element's sites are numbered as they come in the structure.", "The remaining notes are on the crystal's structure and ground state.", "r²SCAN can give a metal moments that are too large, or that the real one lacks, and can choose the wrong order."], "caution": "The crystal's structure or ground state is in some doubt; see the notes after the results.", "values": {"anisotropy_constant_MJ_per_m3": null}, "structure": {"cell": {"a": 6.426, "b": 10.471, "c": 3.901}, "sites": [["Ba", "2a", 0, 0, 0], ["Zn", "4j", 0, 0.3107, 0.5], ["F", "2c", 0.5, 0, 0.5], ["F", "4i", 0, 0.2959, 0], ["F", "8q", 0.1875, 0.1403, 0.5]], "relaxed_in": "r²SCAN", "starting_structure": "a calculated one from the Alexandria database"}, "ground_state": {"method": "r²SCAN", "program": "dft", "energy_above_hull_meV_per_atom": 80, "magnetic_order": "ferromagnetic"}, "notes_on_the_results": {"notes": ["None of the figures below is given as a value, since it is an oxide or a halide that comes out as a metal, which is often false and then spoils the anisotropy.", "Spin–orbit coupling is added to the collinear state by second variation. In r²SCAN the spin moments within atomic spheres are Zn 0.14, F1 0.19, F2 0.08, F3 0.10 μB. The net spin moment gives μ₀M = 0.09 T.", "The easiest direction comes out as c. Spins along b cost 0.114 meV per magnetic atom more, and along a, the hardest, 0.120. The barrier between the first two is K = 0.279 MJ/m³, to within about 0.008 from the k-points and their smearing.", "Orbital moments within atomic spheres, in second variation, with the spins along c and then along b, and positive where parallel to the atom's spin: Zn 0.015 and 0.012; F1 0.004 and 0.001 μB.", "The remaining notes are on the crystal's structure and ground state.", "The crystal lies 80 meV per atom above another structure of this formula, one built by analogy with a form of BaZnGaF₇, in space group P2_1/c.", "The crystal's carriers and moments are those of holes in its anions' p bands. A functional without exact exchange spreads such holes too far, and so can a hybrid on the same symmetric structure. A real crystal would probably trap them, on single anions or in bonds between two, and not be a magnetic metal."]}, "run_times": {"this_property": ["r²SCAN single point with force-theorem magnetic anisotropy, 2 runs (10 atoms, 360 k-points, spin-polarised): 36 s and 1.9 min (2,880-point k-mesh for the non-self-consistent bands) on 16 vCPUs (Intel Xeon).", "pymatgen, Ewald sums of magnetic dipoles: 1 s on 4 vCPUs (AMD EPYC).", "Together these used 41 vCPU-minutes."]}}